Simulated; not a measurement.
{"formula": "BiTaO4", "space_group": "Pnna", "property": "point defect", "of": {"defect": "interstitial H"}, "method": {"name": "r²SCAN supercell at one k-point, searched from several starting structures in PBEsol, corrected for its size, and set against HSE06's band edges", "program": "VASP 6.6.1, with our DFT code for the band edges and the permittivity, and pydefect 0.10.1 for the correction", "known_error": "Hydrogen's levels were 0.07 eV from measured ones on average in eight semiconductors, though in wide gaps it came out deep where a shallow state is also seen; formation energies were 0.5 eV off for Schottky and Frenkel pairs, nearly all in halides, and a like calculation of neutral oxygen vacancies was 0.8 eV off."}, "notes": ["Charges from +1 to −1 were calculated, in a supercell of 96 atoms whose images lie 11.3 Å apart. There, at one mean-value k-point, away from Γ, VASP relaxed twelve defect structures with PBEsol, and then, with r²SCAN, the best at each charge that the defect held. A relaxation stops, often at its first step in the second functional, once it is predicted to gain under 4 meV more in the first or 8 meV in the second, and that gain is counted. One that runs out of steps may have up to 50 meV left. The size correction (after Kumagai and Oba) uses a static permittivity of 30 to 112 by axis.", "Only its likeliest places were calculated, so a lower one may have been missed. Only the nearest neighbours are listed, so longer bonds may be left out. In such a compound of Bi and Ta, HSE06's gap may be too wide as well as too narrow, and the levels' depths err with it. The edges' error also passes into the formation energies of charged states, and of those with a shallow or localised carrier.", "The remaining notes are on the crystal's structure and ground state.", "With spin–orbit coupling a gap in r²SCAN is usually too narrow, so it needn't be nearer the real one than the gap without."], "structure": {"cell": {"a": 5.66, "b": 11.801, "c": 4.985}, "sites": [["Bi", "4c", 0.25, 0, 0.2209], ["Ta", "4d", 0.6361, 0.25, 0.25], ["O", "8e", 0.0849, 0.0977, 0.9123], ["O", "8e", 0.1435, 0.6959, 0.0058]], "relaxed_in": "r²SCAN", "starting_structure": "a measured one from the Crystallography Open Database"}, "values": {"host_band_gap_eV": 4.45, "stable_charges": [1, -1], "transition_levels": [{"charges": "+1/-1", "above_valence_band_eV": 3.52, "below_conduction_band_eV": 0.93}], "formation_energy_with_fermi_level_at_valence_band_top_eV": {"+1": -2.08, "-1": 4.96}, "formation_energy_with_fermi_level_in_mid_gap_eV": 0.15, "growth_for_these_energies": {"favours_the_defect": "most", "chemical_potentials_from_elements_at_0_K_eV": {"H": -0.71}, "in_equilibrium_with": ["H₂ gas at 1000 K and 1 bar"]}}, "ground_state": {"method": "r²SCAN", "program": "our DFT code", "energy_above_hull_meV_per_atom": 0, "magnetic_order": "none"}, "notes_on_the_results": {"notes": ["Aligned by the mean electrostatic potential, HSE06's valence-band top lies 0.67 eV below r²SCAN's, and its conduction-band bottom 0.28 eV above r²SCAN's, whose gap is 3.50 eV with the supercell's settings. These values leave out spin–orbit coupling, which narrows the ground state's gap by 0.27 eV. Unless it is said below, a deep level stays put while those edges move, so its depth changes by that edge's shift.", "The level (+1/−1) takes more than one electron at once (negative U), and there the charge 0 lies 0.49 eV higher with its electron self-trapped (and its self-interaction taken out).", "At a charge of +1, it has 1 O at 0.98 Å. At a charge of −1, it has 2 Bi at 1.93 to 2.00 Å.", "The following capture's numbers are only for information, and aren't settled, since one of its two states is never stable. At a charge of 0 the defect can capture a hole from the valence-band top, which frees 4.01 eV. The atoms then move, by 5.4 amu^½ Å in mass-weighted distance, and give 1.06 eV to phonons, so the emission peaks at 2.95 eV. Of that relaxation, 0.22 eV is the correction for the cell's size, mostly for the ions' polarisation beyond it. The motion and its forces are only those within the cell. By the forces that set off that motion, the phonons' mean energy is 46 meV, and so the Huang–Rhys factor is 23. That makes the band 0.52 eV wide at half its height in the cold, and 0.62 eV at 300 K. The two states' parabolas cross 2.1 eV up, which is the classical barrier to capture without light. Any error in HSE06's gap passes into these energies. This capture is at the level (+1/0), 4.01 eV above the valence-band top and 0.44 eV below the conduction-band bottom. That isn't among the levels above, since the state at a charge of 0 misses being stable by 0.49 eV where it comes nearest. In that state the electron traps itself. It is shared by two Bi, which close from 3.99 to 3.54 Å and hold 30% of its orbital each.", "With the Fermi level at the valence-band top, the formation energy is 1.93 eV at a charge of 0. By these runs that charge is never stable.", "H₂ is taken as no richer than at 1000 K and 1 bar, and all else is at 0 K. Steam and hydrogen's other gaseous compounds are counted only as solids at 0 K, so in a crystal that hydrogen reduces easily the true formation energy is higher. With the Fermi level less than 2.08 eV above the valence-band top its energy is below zero, so it would form until it had pushed the Fermi level back.", "The remaining notes are on the crystal's structure and ground state.", "Without spin–orbit coupling, a wide gap in r²SCAN of an oxide of Bi is typically within about 10% of the measured edge of absorption."]}, "run_times": {"this_property": ["Our DFT code, r²SCAN single point (24 atoms, 24 k-points): 12 s on 4 vCPUs (AMD EPYC).", "Our DFT code, HSE06 single point with band energies (24 atoms, 18 k-points, bands at 3 k-points): 68 s on 16 vCPUs (AMD EPYC).", "Our DFT code, r²SCAN single point with band energies (24 atoms, 64 k-points, bands at 4 k-points): 22 s on 4 vCPUs (AMD EPYC).", "Our DFT code, r²SCAN DFPT Γ-point phonons, permittivity and Born charges with their ground state (24 atoms, 24 k-points, further k-points of its own for the field's response): 68 s on 16 vCPUs (AMD EPYC).", "Our DFT code, r²SCAN DFPT Γ-point phonons with their ground state (24 atoms, 120 k-points): 2.3 min on 16 vCPUs (AMD EPYC).", "pydefect, finite-size charge corrections, 20 runs: 2 to 4 s each on 4 vCPUs (Intel Xeon), summing to 54 s.", "Its runs, timed or not, include those on the perfect crystal, and any on an element, but not those behind its hull of competing phases."]}}